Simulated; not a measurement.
{"formula": "BaIrO3", "space_group": "C2/m", "property": "effective masses", "method": {"name": "HSE06 without spin–orbit coupling or phonons, as the bare bands' conductivity masses, averaged over each edge's carriers at 300 K", "program": "dft"}, "notes": ["Spin–orbit coupling on its heavy atoms can change the masses markedly.", "Coordinates of k are in the reciprocal axes of the conventional cell.", "The remaining notes are on the crystal's structure and ground state.", "A real form can lie above another if it is made at high pressure or temperature. DFT can also misrank two forms, as r²SCAN puts rutile above anatase, and hcp Co above bcc.", "Without a U, r²SCAN can turn an insulating oxide or halide with moments into a metal.", "r²SCAN can give a metal moments that are too large, or that the real one lacks, and can choose the wrong order."], "caution": "Some of these results are doubtful; see the notes after them.", "structure": {"cell": {"a": 10.083, "b": 5.759, "c": 14.894, "beta": 103.37}, "sites": [["Ba", "4i", 0.1339, 0, 0.426], ["Ba", "4i", 0.2708, 0, 0.7488], ["Ba", "4i", 0.3525, 0, 0.0765], ["Ir", "2a", 0, 0, 0], ["Ir", "2d", 0, 0.5, 0.5], ["Ir", "4i", 0.0366, 0, 0.174], ["Ir", "4i", 0.4222, 0, 0.3257], ["O", "4i", 0.1425, 0, 0.9239], ["O", "4i", 0.2146, 0, 0.27], ["O", "4i", 0.3855, 0, 0.596], ["O", "8j", 0.0471, 0.251, 0.7616], ["O", "8j", 0.1023, 0.232, 0.0935], ["O", "8j", 0.1137, 0.2601, 0.5836]], "relaxed_in": "r²SCAN", "starting_structure": "a measured one from the Crystallography Open Database"}, "values": {"electron_mass_mₑ": 3.9, "electron_mass_in_the_lightest_direction_mₑ": 1.6, "electron_mass_in_the_heaviest_direction_mₑ": "over 50", "electron_density_of_states_mass_mₑ": 7.0, "effective_density_of_conduction_states_at_300_K_per_cm3": 4.7e+20, "hole_mass_mₑ": 1.7, "hole_mass_in_the_lightest_direction_mₑ": 0.59, "hole_mass_in_the_heaviest_direction_mₑ": "over 50", "hole_density_of_states_mass_mₑ": 5.3, "effective_density_of_valence_states_at_300_K_per_cm3": 3.1e+20}, "ground_state": {"method": "r²SCAN", "program": "dft", "energy_above_hull_meV_per_atom": 11, "magnetic_order": "antiferromagnetic", "kind_of_order_is_decided_in_this_method": false}, "notes_on_the_results": {"notes": ["Electrons at 300 K, from the DFT code's levels in HSE06, without spin–orbit coupling, which isn't set up here for magnets. The sums are on a k-mesh of 864 points, which is filled where there are carriers. HSE06's levels were found at 313 distinct points, and give a gap of 0.51 eV. The electrons lie in valleys near k = (0, 0.57, 0.5).", "Over all their valleys, the conductivity mass is 1.56 mₑ along b, 7.82 along a and 450 normal to the ab plane, with a harmonic mean of 3.88. The density-of-states mass is 7.05 mₑ, and so the complexity factor is 2.4, which is that mass over the conductivity mass's harmonic mean in all three directions, both unrounded, to the power 3/2. Among the calculated states within 0.1 eV of the edge, the next band of its spin lies at least 0.34 eV higher at the same wavevector.", "A mass over 50 mₑ is only rough.", "In these bands the largest site moment is 0.49 μB, against r²SCAN's 0.28 μB. The masses are averaged over any magnetic domains, with the moments held in their order, which a real crystal may have lost at 300 K.", "The least direct gap is only 0.54 eV. Light masses often go nearly as that gap, and then share HSE06's error in it. Their mean at 300 K can be well above the mass at the edge itself.", "Holes at 300 K, from the DFT code's levels in HSE06, without spin–orbit coupling, which isn't set up here for magnets. The sums are on a k-mesh of 1,296 points, which is filled where there are carriers. HSE06's levels were found at 529 distinct points, and give a gap of 0.51 eV. The holes lie in valleys at the zone-boundary point k = (0.5, 0.5, 0). Another maximum is 0.10 eV further from the gap, in one valley at Γ.", "Over all their valleys, the conductivity mass is 0.59 mₑ along b, 37.7 along a and 420 normal to the ab plane, with a harmonic mean of 1.75. The density-of-states mass is 5.34 mₑ, and so the complexity factor is 5.4, which is that mass over the conductivity mass's harmonic mean in all three directions, both unrounded, to the power 3/2. Among the calculated states within 0.1 eV of the edge and the valleys within 0.2 eV, the next band of its spin lies at least 0.23 eV lower at the same wavevector.", "HSE06 can misplace one valley against another by 0.1 eV. The assured values, the least that are left with any one moved that far, though none beyond 0.2 eV is moved towards the edge, are 5.25 mₑ for the density-of-states mass and 5.0 for the complexity factor. With such a move either way, of the farther valleys too, or with none, the conductivity mass is estimated at 0.58 to 1.08 mₑ in whichever direction is then lightest, and 420 to 490 in the heaviest.", "HSE06 can hold up moments and open a false gap in a compound of a 4d or 5d metal that is really a metal, as many ruthenates and molybdates are.", "Real carriers in bands so narrow often hop as small polarons, which are left out.", "The remaining notes are on the crystal's structure and ground state.", "The crystal lies 11 meV per atom above another structure of this formula, one from our own calculations in space group Pnma.", "The magnetic order is undecided, since the lowest states are too close to rank with confidence."], "on_the_method": {"known_error": "We have no test on magnets or on bands so narrow or on so narrow a gap, and in our tests on 15 crystals without moments and with gaps over 1 eV, HSE06's electron masses were typically 10% from the measured ones, while holes' are less sure."}}, "run_times": {"this_property": ["HSE06 single point with band energies, 115 runs (30 atoms, 50 k-points, spin-polarised): from 7.3 min (bands at 1 k-point) to 44 min (bands at 8 k-points) on 32 vCPUs, summing to 25 h.", "PBEsol+U single point, 8 runs (30 atoms, 9 k-points, spin-polarised): 1.7 to 2.6 min each on 4 vCPUs (Intel Xeon), summing to 17 min.", "PBEsol+U single point, 7 runs (30 atoms, 9 k-points, spin-polarised): 64 s to 1.8 min each on 16 vCPUs, summing to 11 min.", "PBEsol+U search for the lowest filling of the orbitals (30 atoms, 9 k-points, spin-polarised, light settings): 7.8 min on 4 vCPUs (Intel Xeon).", "Together these used 801 vCPU-hours."]}}